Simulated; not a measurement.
{"step": "CH3CCHCCH2* → CH3CCHCCH* + H*", "face": "CoAl(110)", "about": "Part of a network of reactions for the thermal atomic layer deposition of CoAl on itself. The slab was cut from the crystal at rev-vdW-DF2's lattice (a = 2.839 Å), and is 6.2 Å thick, with its lowest 50% of atoms held and Al and Co outermost. It's the face that NiAl and RhAl have lowest in rev-vdW-DF2, and its surface energy is 5% above that of CoAl's own lowest, (210), at the middle of the film's range of chemical potentials. In rev-vdW-DF2's tests of this slab with Cl, CO and an adatom, a finer k-mesh than the energies' moved an energy of adsorption by up to 0.02 eV (0.8%), a wider cell (where the site was the same) by 0.006 eV (0.3%), and more held layers by 0.04 eV (1.9%), where the percentages are of those energies' mean size. The clean slab has no moment in rev-vdW-DF2, but r²SCAN+rVV10 has a magnetic state that is 41 meV an atom lower, which isn't used.", "method": "Plane-wave PAW DFT in our DFT code. rev-vdW-DF2 made the structures and vibrations, from starts that learned potentials proposed, and r²SCAN+rVV10, optB88-vdW and RPBE are single points on those structures. optB88-vdW is close kin to rev-vdW-DF2, so their agreement shows little, and RPBE has no dispersion, so it binds large fragments too weakly. A star marks what is adsorbed. Each fragment is alone in its cell on a clean face, where a film that grows is crowded and rough. Energies are electronic, with no zero-point energy unless they say so. The slab is Al32Co32, with its lowest 32 atoms held, in a cell of 0.91 nm² by 22.5 Å, with a dipole correction. Its k-mesh is 2×2 shifted for structures and 3×3 shifted for energies, which are extrapolated from a Gaussian smearing of 0.2 eV. Each energy had a search for lower electronic states. rev-vdW-DF2's also tested for a magnet, and the other methods have spin only where it found one. Wavenumbers are with the slab held still, so by the reduced mass the stretch of a bond to one of its atoms is too low, by up to about half where that atom is much the lighter. Reactants and products are each at their lowest found, and apart, from runs that aren't among those timed here. Atoms count as bonded within 1.22 times the sum of their covalent radii plus 0.1 Å, and hollows of different stacking aren't told apart.", "search": "The learned potential PET-MAD began 18 scans and 40 guesses with the bonds half made, and refined the lowest, which it also tried at 24 other places. Another learned potential climbed from 32 copies of the lowest tops. DFT tried 1 of the lowest paths, and a lower one may exist. Moves between sites and conformers are taken to be faster than the step. One calculator jumped between all these structures, which is the likely cause of any warning on its trajectory's energy.", "known_errors": ["Against 15 barriers of small molecules on Ru, Rh, Ir and NiAl, derived from measurements (three are those of functionals that match molecular beams, one of them RPBE), the mean absolute error was 0.41 eV (46% of the mean size) in rev-vdW-DF2, 0.50 (55%) in r²SCAN+rVV10, 0.35 (39%) in optB88-vdW and 0.16 (18%) in RPBE. On average rev-vdW-DF2 put the 7 from the gas 0.56 eV (77%) too low, the 5 splittings on the surface 0.29 eV (31%) too low and the 3 recombinations 0.28 eV (22%) too high. In rev-vdW-DF2, 29 differences between them of over 0.2 eV (0.87 on average) were 58% off, and 86% had the right sign. So rev-vdW-DF2 missed our pass mark (0.2 eV and 25%, with differences under 50% off and 85% right in sign). RPBE met it. Trends between faces are barely tested. No measured case had a halogen, a precursor or a large ligand, or was on Mo or a silicide.", "A random 162 steps were searched again on PET-MAD alone, about three times as hard and from another seed. In rev-vdW-DF2 its top was over 0.1 eV lower (about 14% of a typical barrier) in 24, and that much higher in 11. Only 10 of the lower ones were converged saddles that lead to the products, and those were at most 0.5 eV lower.", "As a test of the program alone, VASP made r²SCAN+rVV10 single points on the same structures for 1099 steps of smaller fragments without spin. Its barriers differed from our DFT code's by a mean 0.004 eV (0.6% of their mean size), and by at most 0.03."], "outcome": "The top is a saddle that was converged on DFT's forces, with a negative curvature along its mode. DFT relaxations from its two sides gave the structures before and after it. Those could stop at 0.05 eV/Å, so either may be a shelf and no true minimum.", "top_above_the_reactants_eV": {"rev-vdW-DF2": 0.2, "r²SCAN+rVV10": 0.14, "optB88-vdW": 0.28, "RPBE": 0.27, "range": "0.14 eV, 63% of their mean size (0.14 eV without RPBE)"}, "reaction_energy_eV": {"rev-vdW-DF2": -0.69, "r²SCAN+rVV10": -0.86, "optB88-vdW": -0.63, "RPBE": -0.6, "range": "0.26 eV, 37% of their mean size (0.23 eV without RPBE)", "signs": "agree"}, "rates": {"about": "By transition-state theory, at kT/h over the highest in free energy of the top and the two sides, with no tunnelling, diffusion or count of equivalent paths. Where two fragments meet, a constant is per site, and is to be multiplied by both coverages. The adsorbate's atoms vibrate harmonically on a rigid slab, with imaginary modes and those under 50 cm⁻¹ raised to that, which understates the entropy of what is loosely bound.", "°C": [200, 300, 400], "forward": {"rev-vdW-DF2_zero_point_change_to_the_top_eV": -0.14, "rev-vdW-DF2_prefactor_over_the_top_at_300_°C_per_s": "8.7e+12", "log10_rate_constant_per_s": {"rev-vdW-DF2": [12.2, 12.4, 12.5], "r²SCAN+rVV10": [12.9, 12.9, 13.0], "optB88-vdW": [11.3, 11.7, 11.9], "RPBE": [11.4, 11.7, 12.0], "range": [1.6, 1.2, 1.1], "range_without_RPBE": [1.6, 1.2, 1.1]}}, "backward": {"rev-vdW-DF2_zero_point_change_to_the_top_eV": 0.0, "rev-vdW-DF2_prefactor_over_the_top_at_300_°C_per_s": "1.0e+13", "log10_rate_constant_per_s": {"rev-vdW-DF2": [3.5, 5.2, 6.3], "r²SCAN+rVV10": [2.3, 4.2, 5.5], "optB88-vdW": [3.3, 5.0, 6.2], "RPBE": [3.7, 5.3, 6.5], "range": [1.4, 1.1, 1.0], "range_without_RPBE": [1.2, 1.0, 0.8]}}}, "in_rev-vdW-DF2": {"apart": {"CH3CCHCCH2*": "C to 1 Co; C to 1 Al and 2 Co; C to 1 Al; C to 1 Al and 1 Co", "CH3CCHCCH*": "C to 1 Al and 2 Co (×2); C to 1 Al; C to 1 Al and 1 Co", "H*": "H to 2 Co"}, "along_the_path": {"before": {"eV_against_the_top_on_the_structures_mesh": -0.12, "parting_C1–H3_Å": 1.19, "bonded": "C to 1 Al and 2 Co; H to 1 Co; C to 1 Al and 1 Co; C to 1 Al; C to 1 Co"}, "top": {"eV_against_the_top_on_the_structures_mesh": 0.0, "parting_C1–H3_Å": 1.53, "bonded": "C to 1 Al and 2 Co; H to 1 Co; C to 1 Al and 1 Co (×2); C to 1 Al"}, "after": {"eV_against_the_top_on_the_structures_mesh": -0.74, "parting_C1–H3_Å": 2.99, "bonded": "C to 1 Al and 2 Co (×2); H to 2 Co; C to 1 Al; C to 1 Al and 1 Co"}}, "at_the_top": {"bonds_to_the_slab_Å": {"C1–Co(s)": [2.0, 2.09], "C1–Al(s)": [2.27], "H3–Co(s)": [1.53], "C4–Co(s)": [1.85], "C4–Al(s)": [2.16], "C5–Al(s)": [2.48], "C7–Co(s)": [1.91], "C7–Al(s)": [2.52]}, "own_bonds_Å": {"C1–C4": 1.42, "C4–C5": 1.41, "C5–C7": 1.42, "C7–C8": 1.52}, "bader_charge_e": -1.46, "bader_charges_e": {"C1": -0.53, "C4": -0.57, "C5": -0.09, "C7": -0.34, "C8": 0.02}, "work_function_eV": {"clean": 5.0, "with_it": 4.16}, "d_band_centre_of_the_bonded_atoms_when_clean_eV": -0.72, "largest_move_of_a_slab_atom_Å": 0.24, "wavenumbers_cm-1": "744i 41 95 169 192 247 304 316 392 428 496 529 557 596 780 870 936 972 989 1066 1088 1188 1299 1330 1399 1414 1430 1849 2906 2958 2963 2984 3014", "structure_Å": "C1 0.00 0.00 1.42; H2 -0.59 0.35 2.27; H3 1.04 1.13 1.47; C4 0.59 -1.29 1.39; C5 1.48 -2.04 2.18; H6 1.67 -1.69 3.21; C7 2.23 -3.15 1.71; C8 2.90 -3.93 2.83; H9 3.12 -3.28 3.70; H10 3.82 -4.44 2.53; H11 2.20 -4.71 3.17; Al(s) -1.44 0.96 -0.05; Co(s) 1.08 0.86 -0.04; Co(s) -0.44 -1.32 -0.14; Al(s) 2.11 -1.45 -0.14; Co(s) 2.73 -3.73 -0.03"}}, "run_times": ["a search for a fragment's poses with the learned potential PET-MAD (75 atoms): 656 s on 16 vCPUs (AMD EPYC).", "a search for a step's saddles with the learned potential PET-MAD (75 atoms): 480 s on 16 vCPUs (AMD EPYC).", "rev-vdW-DF2 search for a saddle and its ends in our DFT code, with the learned potential PET-MAD choosing the steps (75 atoms): 234 s on 16 vCPUs (AMD EPYC).", "rev-vdW-DF2 relaxation of a slab in our DFT code (64 atoms): 17 s on 16 vCPUs (AMD EPYC).", "rev-vdW-DF2 single point on a slab in our DFT code, with a search for lower electronic states, 3 runs (64 to 75 atoms): 11 to 759 s each on 16 vCPUs (AMD EPYC).", "r²SCAN+rVV10 single point on a slab in our DFT code, with a search for lower electronic states, 2 runs (64 to 75 atoms): 62 to 173 s each on 16 vCPUs (AMD EPYC, Intel Xeon).", "optB88-vdW single point on a slab in our DFT code, with a search for lower electronic states, 2 runs (64 to 75 atoms): 23 to 27 s each on 16 vCPUs (AMD EPYC).", "RPBE single point on a slab in our DFT code, with a search for lower electronic states, 2 runs (64 to 75 atoms): 15 to 34 s each on 16 vCPUs (AMD EPYC).", "searches for saddles and their ends with a learned potential, and not DFT (75 atoms): 17 s on one shared H100.", "rev-vdW-DF2 force constants of an adsorbate by finite differences in our DFT code, 2 runs (75 atoms): 256 to 364 s each on 16 vCPUs (AMD EPYC)."]}